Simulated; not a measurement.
{"formula": "ZnAs2O4", "space_group": "P2_1/c", "property": "electronic permittivity and Born charges", "method": {"name": "HSE06 perturbation theory, with the ions held, on the structure from r²SCAN+rVV10", "program": "dft", "known_error": "In our tests of HSE06 on 19 crystals without moments, the electronic permittivity was typically 2% from the measured one, and at worst 35% too low."}, "notes": ["Those differ slightly, which adds to the error of any difference between the runs, and can by itself fail a check.", "The indices and the reflectance, at normal incidence, hold well below the gap and above the vibrations, and the polarisability is by Clausius and Mossotti's relation. A single permittivity is a mean over directions, and the single index and the reflectance follow from the mean electronic permittivity. The principal indices are listed lowest first, and the birefringence is their spread.", "Tensors have x along a and y in the plane of a and b, and a Born tensor is that of the atom at its site's listed position, with a row for each direction of the field. An element's sites are numbered in the structure's order.", "The structure's stability wasn't tested in HSE06.", "The remaining notes are on the crystal's structure and ground state.", "The gap in r²SCAN+rVV10 is typically 20 to 30% too narrow, by our tests."], "caution": "Some of these results are doubtful; see the notes after them.", "structure": {"cell": {"a": 4.531, "b": 4.989, "c": 17.469, "beta": 91.07}, "sites": [["Zn", "4e", 0.2452, 0.0122, 0.2487], ["As", "4e", 0.0094, 0.7267, 0.0906], ["As", "4e", 0.4926, 0.7175, 0.9068], ["O", "4e", 0.0093, 0.2346, 0.8091], ["O", "4e", 0.1097, 0.6204, 0.9117], ["O", "4e", 0.3915, 0.6295, 0.0836], ["O", "4e", 0.496, 0.2372, 0.6936]], "relaxed_in": "r²SCAN+rVV10", "starting_structure": "a measured one from the Crystallography Open Database"}, "values": {"electronic_permittivity": 3.65, "refractive_index": 1.91, "principal_refractive_indices": [1.863, 1.891, 1.976], "birefringence": 0.114, "reflectance_below_the_gap": 0.098, "electronic_polarisability_Å3_per_formula_unit": 11.1, "electronic_permittivity_tensor": [[3.89, 0, -0.07], [0, 3.57, 0], [-0.07, 0, 3.48]], "born_charges_e": [{"site": "Zn", "mean": 2.16, "tensor": [[2.08, 0, -0.03], [0.26, 2.2, 0.02], [0, 0, 2.2]]}, {"site": "As1", "mean": 2.84, "tensor": [[3.26, 0.43, -0.25], [-0.4, 2.58, 0.35], [-0.25, 0.26, 2.68]]}, {"site": "As2", "mean": 2.83, "tensor": [[3.22, -0.49, -0.1], [0.29, 2.55, -0.38], [-0.14, -0.26, 2.73]]}, {"site": "O1", "mean": -1.82, "tensor": [[-1.27, -0.39, 0.17], [-0.27, -1.37, -0.6], [0, 0.01, -2.81]]}, {"site": "O2", "mean": -2.11, "tensor": [[-3.0, -1.5, 0.06], [-0.75, -2.31, 0.05], [0.22, -0.19, -1.03]]}, {"site": "O3", "mean": -2.11, "tensor": [[-3.0, 1.5, 0], [0.78, -2.31, 0.01], [0.2, 0.26, -1.02]]}, {"site": "O4", "mean": -1.8, "tensor": [[-1.29, 0.35, 0.14], [0.43, -1.34, -0.56], [-0.03, 0.1, -2.76]]}]}, "measured": ["Measured: refractive index 1.87 (leiteite, single crystal, at 589 nm, least principal value).", "Measured: refractive index 1.98 (leiteite, single crystal, at 589 nm, greatest principal value)."], "ground_state": {"method": "r²SCAN+rVV10", "program": "dft", "energy_above_hull_meV_per_atom": 0, "magnetic_order": "none"}, "notes_on_the_results": {"notes": ["The field's k-mesh was a little too coarse. So HSE06's response is corrected by two thirds of the change that r²SCAN shows from that mesh to a converged one, since HSE06's electronic permittivity changed by about that share in our tests. Uncorrected, the mean electronic permittivity is 3.64.", "Light that passes straight through the layers has indices of 1.891 and 1.973, which differ by 0.083.", "The remaining notes are on the crystal's structure and ground state.", "An estimate puts this formula's other structure higher. It rests on a stored DFT result in the DFT code's r²SCAN+D4, shifted by a fit to the scale of the DFT code's r²SCAN+rVV10. Only the shift depends on a structure that a learned potential relaxed."]}, "run_times": {"this_property": ["HSE06 single point (28 atoms, 12 k-points): 27 s on 16 vCPUs (AMD EPYC).", "HSE06 DFPT permittivity and Born charges with their ground state (28 atoms, 12 k-points): 19 min on 16 vCPUs (AMD EPYC).", "r²SCAN DFPT permittivity and Born charges with their ground state (28 atoms, 12 k-points): 1.8 min on 16 vCPUs (AMD EPYC).", "r²SCAN DFPT permittivity and Born charges with their ground state (28 atoms, 24 k-points, further k-points of its own for the field's response): 60 s on 4 vCPUs (AMD EPYC).", "Together these used 5.7 vCPU-hours."]}}